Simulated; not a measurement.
{"formula": "Y4SnPS2", "space_group": "P2/m", "property": "plasma frequency and Fermi velocity", "method": {"name": "r²SCAN", "program": "The DFT code and BoltzTraP2 26.3.1", "known_error": "In our tests on 28 metals, its plasma frequencies missed the measured ones by 13% in the median and were mostly too high, most of all in the magnets Fe and FeSn, at 1.7 and 2.6 times the measured."}, "notes": ["BoltzTraP2 interpolated the bands from 784 irreducible k-points. The sums over the Fermi surface are at 300 K, without spin–orbit coupling. The plasma frequency is Drude's, unscreened. All electrons are taken to have one mean free path λ, which isn't calculated. Correlations that make electrons heavier are left out."], "structure": {"cell": {"a": 7.041, "b": 4.072, "c": 7.097, "beta": 109.6}, "sites": [["Y", "2m", 0.2477, 0, 0.7396], ["Y", "2n", 0.2572, 0.5, 0.2634], ["Sn", "1a", 0, 0, 0], ["P", "1f", 0, 0.5, 0.5], ["S", "1e", 0.5, 0.5, 0], ["S", "1g", 0.5, 0, 0.5]], "relaxed_in": "r²SCAN", "starting_structure": "a calculated one from the Alexandria database"}, "values": {"plasma_frequency_eV": 3.66, "rms_fermi_velocity_1e5_m_per_s": 6.62, "resistivity_times_mean_free_path_1e-16_ohm_m2": 24.9, "lowest_plasma_frequency_eV": 3.6, "highest_plasma_frequency_eV": 3.75, "resistivity_times_mean_free_path_along_best_axis_1e-16_ohm_m2": 24.2, "resistivity_times_mean_free_path_along_worst_axis_1e-16_ohm_m2": 25.6}, "ground_state": {"method": "r²SCAN", "program": "dft", "energy_above_hull_meV_per_atom": 76, "magnetic_order": "none"}, "notes_on_the_results": {"notes": ["The plasma frequency is 3.75 eV at 13° from a, 3.63 along b and 3.60 at 13° from the normal to the ab plane, with a root mean square of 3.66. On their own k-mesh, these sums have 0.28 states per eV and atom at the Fermi level.", "The resistivity times λ is 24.2 × 10⁻¹⁶ Ω m² along b, 24.9 at 13° from [101] and 25.6 at 12° from [10−1], with a harmonic mean of 24.9."]}, "run_times": {"this_property": ["r²SCAN single point with band energies, 5 runs (8 atoms, 240 k-points): from 9 s (bands at 298 k-points) to 16 s (bands at 784 k-points) on 16 vCPUs (AMD EPYC), summing to 58 s.", "BoltzTraP2, band interpolation and Boltzmann transport, 3 runs (8 atoms, 3 bands): from 3 s (113 irreducible k-points) to 5 s (784 irreducible k-points) on 4 vCPUs (Intel Xeon), summing to 12 s.", "Together these used 16 vCPU-minutes."]}}